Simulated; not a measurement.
{"formula": "Ba8Ni6N7", "space_group": "C2/c", "property": "Bader charges", "method": {"name": "r²SCAN, with Bader's analysis of the density", "program": "our DFT code", "known_error": "In our tests on over 100 crystals, our DFT code's and VASP's mean charges of an element differed by 0.01 e in the median, and by about 0.3 e at most, in perchlorates, where our DFT code's match a calculation with all the electrons."}, "notes": ["Sites are numbered by element in the order of the structure's list, and are given only where an element's atoms differ by 0.05 e or more.", "A Bader charge is not an oxidation state: in a salt it's usually smaller, and in an alloy it also counts how the atoms share the space.", "Our own script averages the atoms' charges, and gives any maximum of the density on a bond between two like atoms of a non-metal or metalloid to those atoms.", "The remaining notes are on the crystal's structure and ground state.", "r²SCAN can choose the wrong magnetic order, or give one to a crystal that really has none."], "caution": "The crystal's structure or ground state is in some doubt; see the notes after the results.", "structure": {"cell": {"a": 9.517, "b": 16.61, "c": 12.004, "beta": 107.03}, "sites": [["Ba", "4e", 0, 0.2473, 0.25], ["Ba", "4e", 0, 0.9177, 0.25], ["Ba", "8f", 0.0651, 0.298, 0.6033], ["Ba", "8f", 0.0855, 0.4678, 0.1429], ["Ba", "8f", 0.207, 0.0896, 0.1001], ["Ni", "8f", 0.1391, 0.0793, 0.3858], ["Ni", "8f", 0.2475, 0.119, 0.6013], ["Ni", "8f", 0.2479, 0.2085, 0.8669], ["N", "4c", 0.25, 0.25, 0], ["N", "4e", 0, 0.0851, 0.25], ["N", "4e", 0, 0.5922, 0.25], ["N", "8f", 0.1946, 0.4418, 0.5001], ["N", "8f", 0.238, 0.1691, 0.7286]], "relaxed_in": "r²SCAN", "starting_structure": "a calculated one from the Materials Project"}, "values": {"mean_charges_e": {"Ba": 1.28, "Ni": 0.05, "N": -1.51}, "charges_of_unlike_sites_e": {"Ba1": 1.27, "Ba2": 1.25, "Ba3": 1.31, "Ba4": 1.25, "Ba5": 1.31, "Ni1": 0.05, "Ni2": 0.08, "Ni3": 0.02, "N1": -1.43, "N2": -1.47, "N3": -1.8, "N4": -1.47, "N5": -1.45}, "mean_basin_volumes_Å3": {"Ba": 27.5, "Ni": 20.8, "N": 15.5}}, "ground_state": {"method": "r²SCAN", "program": "our DFT code", "energy_above_hull_meV_per_atom": 4, "magnetic_order": "ferrimagnetic"}, "notes_on_the_results": {"notes": ["The remaining notes are on the crystal's structure and ground state.", "In its magnetic order, a distortion shifts atoms by up to 0.02 Å, which is averaged out in the structure that is given.", "Calculated moments can open a gap as narrow as this crystal's in one that is really a metal, as r²SCAN's do in TaSe₂, though a real gap may also be wider."]}, "run_times": {"this_property": ["Our DFT code, r²SCAN single point with Bader charges (42 atoms, 96 k-points, spin-polarised): 14 min on 16 vCPUs (AMD EPYC)."]}}